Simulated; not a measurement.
{"formula": "Zr4AgC3", "space_group": "P6_3/mmc", "property": "electric field gradients and quadrupole couplings", "method": {"name": "r²SCAN", "program": "dft", "known_error": "In our tests on 74 crystals, none a known magnet or with a U, 83 quadrupole couplings lay typically 10% from the measured ones, but small ones can be far off, and in four salts with nearly degenerate d orbitals Fe's Mössbauer splittings were mostly 1.6 to 3 times too large."}, "notes": ["The gradients are for atoms at rest. Vzz is the tensor's principal value of largest size. A coupling is the size of eQVzz/h, for the isotope's tabulated quadrupole moment Q (Stone, IAEA, INDC(NDS)-0833, 2021). A site's number counts its element's sites in the structure's order.", "The gradients are those of the magnetic state, whose order, uneven filling of the orbitals or slight distortion can give a site a gradient or an asymmetry that the structure's symmetry forbids. Where it makes a site's atoms differ, the largest is given. An NQR line leaves out the hyperfine field of that order, which would split it."], "caution": "Some of these results are doubtful; see the notes after them.", "values": {"sites": {"Zr1": {"Vzz_1e21_V_per_m2": 6.32, "asymmetry": 0.0, "Vzz_axis": "along c", "isotope": "91Zr", "quadrupole_coupling_size_MHz": 26.9, "highest_NQR_line_MHz": 8.07}, "Zr2": {"Vzz_1e21_V_per_m2": 0.1, "asymmetry": 0.0, "Vzz_axis": "along c", "isotope": "91Zr", "quadrupole_coupling_size_MHz": 0.428, "highest_NQR_line_MHz": 0.128}, "Ag": {"Vzz_1e21_V_per_m2": -7.5, "asymmetry": 0.0}, "C1": {"Vzz_1e21_V_per_m2": 0.62, "asymmetry": 0.0}, "C2": {"Vzz_1e21_V_per_m2": 0.39, "asymmetry": 0.0}}}, "structure": {"cell": {"a": 3.343, "c": 25.237}, "sites": [["Zr", "4e", 0, 0, 0.1565], ["Zr", "4f", "1/3", "2/3", 0.0519], ["Ag", "2c", "1/3", "2/3", 0.25], ["C", "2a", 0, 0, 0], ["C", "4f", "1/3", "2/3", 0.6104]], "relaxed_in": "r²SCAN", "starting_structure": "a guess, made by putting other elements into a structure that a learned potential had relaxed, and scaling its cell"}, "ground_state": {"method": "r²SCAN", "program": "dft", "energy_above_hull_meV_per_atom": 42, "magnetic_order": "ferromagnetic", "kind_of_order_is_decided_in_this_method": false}, "notes_on_the_results": {"notes": ["At Zr2, a coarser mesh of k-points changes the gradient by 20%.", "At Ag, C1 and C2, a coarser mesh of k-points may change the gradient by up to a quarter, or by 0.04 × 10²¹ V/m² where it is small.", "The remaining notes are on the crystal's structure and ground state.", "The magnetic order is undecided, since a rougher run with opposed spins, which are slight within the atomic spheres, ended near or below parallel spins and wasn't followed up. DFT often gives a metal weak moments that the real one lacks, so this one's may not be real."]}, "run_times": {"this_property": ["r²SCAN single point with electric field gradients, 2 runs (16 atoms, spin-polarised): 30 s (450 k-points) and 42 s (1,083 k-points) on 16 vCPUs (AMD EPYC)."]}}